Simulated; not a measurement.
{"defect": "a vacancy of N", "passivant": "F", "place": "1.2 Å into the amorphous Si₃N₄ from interface 1, the Ga face, (0001), of GaN under Si₃N₄", "stack": "Si₃N₄ on the polar faces of GaN", "series": ["the passivants of one N vacancy (at N253, a vacancy of N) in a stack of Si₃N₄ on the polar faces of GaN, by the passivant", "F at the N vacancy of amorphous Si₃N₄ in a stack of Si₃N₄ on the polar faces of GaN, by its depth at interface 1, the Ga face, (0001), of GaN under Si₃N₄", "F, at the vacancy that N253 leaves in a stack of Si₃N₄ on the polar faces of Al₀.₂₅Ga₀.₇₅N, and in stacks of the same bonding, by the channel's share of Al"], "model": "The clean cell has 292 atoms and is 11.5 × 11.5 Å in the plane. It repeats 12 Å of GaN and 11 Å of amorphous Si₃N₄, with no vacuum. In the plane the GaN has r²SCAN's lattice constant (a = 3.184 Å). The film is one small network of about 3.0 g/cm³, which stands in for the glass. 10% of its atoms are H, which its band edges and permittivity leave out. Interface 1 has 13 Ga–N bonds to the film. Interface 2 has seven N–Si bonds to the film, with three threefold N atoms left unbonded to it. Both faces' bonding was chosen by counting electrons, to fill every bond and to offset the crystal's polarisation. In r²SCAN the highest filled level, which lies mostly on N in the film, is 0.4 eV over the channel's valence edge. The cell has one twofold N atom, five fourfold N atoms and one fivefold Si atom. The cell is one of 48 networks that were annealed by switching bonds under a model of springs, with 21 H atoms on chosen sorts of site. The learned potential PET-MAD relaxed the lowest, and r²SCAN chose among eight for a low energy, a clean gap, a small field in the channel and a usual density. The cell was aged until 47 anneals and pushes with PET-MAD proposed nothing that r²SCAN put 0.01 eV lower. r²SCAN then relaxed its atoms and its period. A real interface has many local structures, and this is only one.", "method": "Plane-wave PAW DFT in our DFT code, with waves that fade out about a cutoff of 510 eV and end at 561, the one k-point (¼, ¼, ¼) and 0.01 eV of Gaussian smearing. The meta-GGA r²SCAN and the screened hybrid HSE06 each relaxed all the atoms, at a fixed lattice. The learned potential PET-MAD, which knows no charge, relaxed 72 starts of the bare defect and 48 with the passivant, and proposed their forms. Rough neutral single points, and then the relaxed states' orbitals, suggested which charges could be stable with the Fermi level between about 0.0 and 4.8 eV on HSE06's scale below. No charge past ±4 was tried, nor past ±2 in a cell that differs from the clean one only by an O atom or an added H. r²SCAN relaxed the likeliest forms, and any that were built by rule, with the charge +3, +2, +1, 0, −1, −2, −3 or −4 when bare and +2, +1 or 0 with the passivant. In each charge that the bare defect or the passivated one held, it also relaxed any new form among the lowest two that another learned potential found from those forms and 32 or more distortions. For the bare and the passivated defect that search had two rounds, whose starts and forms are counted together, repeats included. The second had more and other distortions, and handed up to twice as many forms to r²SCAN. HSE06 relaxed the lowest of them, and further starts. Each charge's lowest state was then solved again with a free spin and a search for lower electronic states. A charge counts only if it stays at the defect, and its periodic images are removed by this study's own solution of Komsa and Pasquarello's model for layered dielectrics. The single points are only of the charges that HSE06 holds. So small a cell can't show a shallow level. A layer's band edges are calculated apart, in the same functional on a k-mesh, and lined up by the potential at its inner atoms. They are the bulk material's, and lack a thin layer's confinement, though a monolayer's are those of the lone sheet. A crystal's have r²SCAN's shift from spin–orbit coupling, which nothing else has, and a glass's lie in the tails of its bands. No energy has vibrations or temperature.", "known_errors": "Against 10 measured activation energies of H₂'s reaction with dangling bonds and of the H's loss, with zero-point terms, HSE06 was 0.35 eV off on average (16% of their size). That missed our marks, but beat predicting no change between like cases. The others' mean misses were: HISS 0.36 eV (17%), r²SCAN 0.39 eV (18%). At the Si and Ge of a channel, its barriers counted from H₂ in the gas were on average 0.33 eV too low (21%), and its energies to free an H atom 0.48 eV too high (18%). Some of the measured barriers count from H₂ dissolved in the oxide, which could move that first error by 0.1 eV (6%) either way. Those are all in Si, SiGe, SiC or SiO₂, and no other material's, passivant's or step's energy was checked. r²SCAN's anharmonic X–H stretches were on average 2.6% from 12 measured ones, some of them on free surfaces. That failed our check, as it did no better between like cases than predicting no change. Against 10 measured levels of dangling bonds at Si and SiC under SiO₂, HSE06 was 0.58 eV off on average (28% of the gap). That failed our check, as it did no better between like cases than predicting no change. On Si its +1/0 levels were on average 0.31 eV too low (28%), and its 0/−1 levels 0.13 eV too high (12%). On SiC those of a C adatom over a second-layer C, which may not be the measured centre, were 2.01 eV too high (62%). On the hollow site, which was tried afterwards, its +1/0 level was 0.43 eV too low (13%), and its 0/−1 level 0.92 eV too high (28%). Against 46 measured levels of main-group defects in bulk crystals, placed in the middle of such stacks' channels, HSE06 gave a value for 43, and was 0.13 eV off on average (7% of the gap). That missed our marks, but beat predicting no change between like cases. Against 24 measured levels of transition metals placed likewise, HSE06 was 0.18 eV off on average (13% of the gap). That passed our check. Against 9 measured levels in insulators, which are less surely assigned, HSE06 gave a value for 7, and was 0.54 eV off on average (8% of the insulator's calculated gap), mostly too low. That missed our marks, but beat predicting no change between like cases. Against 36 measured valence offsets at insulators, HSE06 was 0.73 eV off on average (36% of their size), mostly too low. That missed our marks, but beat predicting no change between like cases. HSE06's isotropic hyperfine couplings were a median of 22% from 9 measured ones. That missed our marks, but beat predicting no change between like cases. This stack's HSE06 barrier for holes from amorphous Si₃N₄ into GaN, at its (0001) face, is 0.10 eV (23%) over the median of 4 laboratories' measurements, which span 1.6 eV. This stack's HSE06 barrier for holes from GaN into amorphous Si₃N₄, at its (000-1) face, is 0.51 eV (11% of the latter layer's calculated gap) under the median of 2 laboratories' measurements. At the nitride's K centre (a dangling bond on Si with three N behind it), HSE06 had the neutral's spin on that Si, as measured, at 6 of 6 sites, and the measured negative U at 2 of 6 sites (with no value at 1). The mean of its two levels was 1.22 eV too low (27% of the gap). This is no independent check. A 4×4 k-mesh moved r²SCAN's formation energies of seven defects by up to 0.03 eV (about 1%) in a stack on Si that is 12 Å wide, and a Si vacancy's by 0.18 eV (about 5%) in one of 11 Å. The search for forms had one round unless the method says two, and it can miss a lower one, above all in a glass. After one round, a harder search put some charge over 0.1 eV lower in r²SCAN in 18 of 70 random defects, by 0.55 eV on average (19% of those formation energies) and up to 1.3. After two, a third round did so in 8 of 50 others, by 0.47 eV on average (23% of those formation energies) and up to 1.0. A state with fewer than two unpaired electrons had our DFT code's light search for lower electronic states, and its standard one lowered none of 180 such states. In 139 defects, VASP's r²SCAN levels on the same structures differed by 0.02 eV on average (0.8% of the first layer's HSE06 gap). In 73 cases drawn at random, a wider search from another seed found a passivated form over 0.1 eV lower in r²SCAN for 21, by up to 3.44 eV (74% of its binding energy). In 69 cases, VASP's r²SCAN binding energy on the same structures differed by 0.03 eV on average (0.5%).", "notes": ["The lone interstitial: In HSE06's charge −1 it brings the new bonds Si190–N245, Si206–N269 and Si206–F293. Charge +1 is lower in part of the gap, with holes in a new bond between two of the stack's anions beside the F.", "In HSE06 the valence band of amorphous Si₃N₄ reaches into the gap of GaN, to 0.50 eV, so a level or a Fermi level under that lies in that band.", "Bare: The defect may have further levels in its own layer's wider gap, since a charge whose orbital lies in the bands of GaN can't be kept on it here.", "Bare: A level within about 1 eV of an edge of amorphous Si₃N₄ may be that of a carrier which the glass traps by itself, beside the defect.", "With the passivant: The defect may have further levels in its own layer's wider gap, since a charge whose orbital lies in the bands of GaN can't be kept on it here."], "conventions": "Edges, levels and orbitals count from each functional's own valence edge of GaN, where that layer comes nearest to the bare defect, though a lone interstitial inside that layer counts from the edge at its own place. A built-in field makes that edge vary with depth, which moves any energy that changes the charge. A binding energy is what it takes to remove the passivant, and a reaction energy is negative where passivation gives energy off. An energy at an edge or at mid-gap has the Fermi level there in GaN, and each defect in its lowest held charge. Atoms keep their numbers in the clean stack, added ones follow those, and z runs across the layers. Each near atom is at its periodic image nearest the defect, so a bond may cross the cell's edge. An IAO charge is an atom's charge in our DFT code's intrinsic atomic orbitals.", "band_edges_eV": {"HSE06": {"GaN": {"valence": 0.0, "conduction": 3.21}, "amorphous Si₃N₄": {"valence": 0.5, "conduction": 4.94}}, "HISS": {"GaN": {"valence": 0.0, "conduction": 4.06}, "amorphous Si₃N₄": {"valence": 0.4, "conduction": 5.68}}, "TASK": {"GaN": {"valence": 0.0, "conduction": 3.11}, "amorphous Si₃N₄": {"valence": 0.57, "conduction": 5.08}}, "r²SCAN": {"GaN": {"valence": 0.0, "conduction": 2.36}, "amorphous Si₃N₄": {"valence": 0.56, "conduction": 4.12}}, "G₀W₀ from HSE06, in the bulk crystal, on HSE06's scale, with no like correction to the defect's levels": {"known_error": "G₀W₀'s edges aren't shown to be better than the hybrids'. It has no vertex terms or vibrations, its gap of Si is 1.41 eV, or 26% over the 1.12 measured at room temperature, and a start from r²SCAN made seven crystals' gaps 6 to 15% narrower.", "GaN": {"valence": -0.8, "conduction": 3.11}}}, "binding_energy_eV": {"against a free F atom": {"with both in charge +2": {"HSE06": 6.55, "HISS": 6.83, "r²SCAN": 6.71}, "with both in charge +1": {"HSE06": 4.5, "HISS": 4.83, "r²SCAN": 4.74}, "with both in charge 0": {"HSE06": 5.2, "HISS": 5.38, "r²SCAN": 5.41}, "at the valence edge": {"HSE06": 5.39, "HISS": 5.23, "r²SCAN": 6.21}, "at mid-gap": {"HSE06": 5.5, "HISS": 5.72, "r²SCAN": 5.52}, "at the conduction edge": {"HSE06": 4.89, "HISS": 4.68, "r²SCAN": 5.35}}, "against interstitial F, as found at one place 4.7 Å into the amorphous Si₃N₄": {"at the valence edge, with that as the fluoride ion": {"HSE06": 4.31, "r²SCAN": 4.14}, "at mid-gap, with that as the fluoride ion": {"HSE06": 2.82, "r²SCAN": 2.27}, "at the conduction edge, with that as the fluoride ion": {"HSE06": 0.6, "r²SCAN": 0.93}, "at the valence edge, with that in its lowest charge, which in HSE06 is +1": {"HSE06": -0.09}, "at mid-gap, with that in its lowest charge, which in HSE06 is +1": {"HSE06": 1.63, "r²SCAN": 1.71}}}, "reaction_energy_at_mid-gap_eV": {"exchanging atoms with F₂ molecules": {"HSE06": -4.73, "HISS": -5.07, "r²SCAN": -4.66}, "from HF, giving off 1/2 H₂": {"HSE06": -1.82, "HISS": -2.03, "r²SCAN": -1.84}}, "effect on the gap of GaN": {"bare, it has a deep level in the gap; with the passivant, it has a deep level in the gap": ["HSE06", "HISS", "TASK", "r²SCAN"]}, "lowest_held_charges_as_the_Fermi_level_rises_through_that_gap": {"bare": {"HSE06": ["+3", "+1", "0", "−1"], "HISS": ["+3", "+1", "0", "−1"], "TASK": ["+3", "+1", "0", "−1"], "r²SCAN": ["+3", "+1", "0", "−1"]}, "passivated": {"HSE06": ["+2", "0"], "HISS": ["+2", "0"], "TASK": ["+2", "0"], "r²SCAN": ["+2", "0"]}}, "charge_transition_levels_eV": {"bare": {"+3/+2, which are never the lowest together in HSE06": {"HSE06": 1.16, "HISS": 1.6, "TASK": 0.62, "r²SCAN": 0.5}, "+3/+1": {"HSE06": 0.86, "HISS": 1.26, "TASK": 0.3, "r²SCAN": 0.25}, "+2/+1, which are never the lowest together in HSE06": {"HSE06": 0.56, "HISS": 0.92, "TASK": -0.02, "r²SCAN": -0.01}, "+1/0": {"HSE06": 2.71, "HISS": 3.15, "TASK": 2.38, "r²SCAN": 2.13}, "0/−1": {"HSE06": 2.89, "HISS": 3.35, "TASK": 2.46, "r²SCAN": 2.31}}, "passivated": {"+2/+1, which are never the lowest together in HSE06": {"HSE06": 2.61, "HISS": 2.92, "TASK": 2.38, "r²SCAN": 1.96}, "+2/0": {"HSE06": 2.31, "HISS": 2.76, "TASK": 1.98, "r²SCAN": 1.71}, "+1/0, which are never the lowest together in HSE06": {"HSE06": 2.01, "HISS": 2.59, "TASK": 1.59, "r²SCAN": 1.46}}}, "agreement_of_the_functionals": {"spread_of_the_binding_energy_at_mid-gap": "0.22 eV, or 4% of HSE06's binding energy", "all_give_the_reaction_with_the_elements_one_sign": true}, "bare_at_mid-gap_in_HSE06": [{"charge": "+1", "net_spin_moment_mu_B": 0, "atoms": [{"atom": "Si211", "bonds_angstrom": {"N276": 1.698, "N275": 1.735, "N151": 1.791}, "bond_angles_degrees": [110.1, 110.7, 115.5], "iao_charge": 1.22, "iao_charge_in_the_clean_stack": 1.47}, {"atom": "Si198", "bonds_angstrom": {"N243": 1.707, "N238": 1.724, "N262": 1.749}, "bond_angles_degrees": [103.1, 106.7, 125.3], "iao_charge": 1.23, "iao_charge_in_the_clean_stack": 1.47}, {"atom": "Ga149", "bonds_angstrom": {"N135": 1.946, "N133": 1.954, "N123": 1.958}, "bond_angles_degrees": [106.2, 109.8, 110.7], "iao_charge": 0.58, "iao_charge_in_the_clean_stack": 0.84}], "distances_across_the_defect_angstrom": {"Si198–Ga149": 2.87, "Si211–Ga149": 2.91, "Si211–Si198": 3.05}, "largest_move_of_a_host_atom_angstrom": {"within 5 Å": 0.14, "beyond": 0.04}, "localised_orbitals": [{"eV": 3.34, "spin": "both", "filling": 0.0, "share_on_the_near_atoms": 0.83, "largest_shares": {"Si211": 0.26, "Si198": 0.21, "Ga149": 0.09, "N276": 0.07}}, {"eV": 4.19, "spin": "both", "filling": 0.0, "share_on_the_near_atoms": 0.4, "largest_shares": {"Ga149": 0.1, "Si198": 0.08, "Si211": 0.05, "N135": 0.04}}], "included_correction_for_periodic_images_eV": 0.12}], "passivated_in_HSE06": [{"charge": "+2", "net_spin_moment_mu_B": 0, "atoms": [{"atom": "F293", "bonds_angstrom": {"Si198": 1.676, "Ga149": 2.083}, "bond_angles_degrees": [120.8], "iao_charge": -0.47}], "new_bonds_angstrom": {"Ga149–F293": 2.08, "Si198–F293": 1.68, "Si211–N286": 2.02}, "largest_move_of_a_host_atom_angstrom": {"within 5 Å": 1.14, "beyond": 0.34}, "included_correction_for_periodic_images_eV": 0.42, "near_atoms_angstrom": {"F293": [-1.24, -0.07, -0.6], "Si211": [1.17, -1.94, 0.62], "N275": [0.2, -1.45, 1.96], "N276": [2.18, -1.07, -0.37], "N240": [2.12, 1.62, -0.17], "Si198": [-2.62, -0.76, 0.05], "Ga149": [-0.82, -0.25, -2.63], "N242": [-0.26, 2.41, 1.57], "N262": [-2.41, -0.3, 1.7], "Si229": [1.44, 2.37, 1.14], "Si225": [-1.1, -0.61, 2.78], "Si218": [3.05, 0.23, 0.35], "N151": [0.13, -3.04, -0.44], "N135": [-0.35, 1.58, -2.79], "Ga142": [1.52, 1.94, -2.13], "H156": [-1.62, 2.82, 0.36], "N123": [0.53, -1.53, -3.02]}}, {"charge": "+1", "net_spin_moment_mu_B": 1, "atoms": [{"atom": "F293", "bonds_angstrom": {"Si198": 1.668, "Ga149": 2.115}, "bond_angles_degrees": [117.7], "iao_charge": -0.47}, {"atom": "Si211", "bonds_angstrom": {"N276": 1.704, "N275": 1.751, "N151": 1.817}, "bond_angles_degrees": [109.8, 110.4, 119.5], "iao_charge": 1.1, "iao_charge_in_the_clean_stack": 1.47}], "new_bonds_angstrom": {"Ga149–F293": 2.11, "Si198–F293": 1.67}, "largest_move_of_a_host_atom_angstrom": {"within 5 Å": 0.25, "beyond": 0.06}, "hirshfeld_spins": {"Si211": 0.47, "N276": 0.11}, "hyperfine_couplings_MHz": [{"atom": "Si211", "isotope": "Si-29", "isotropic": -615.1, "principal_values": [-729.6, -558.4, -557.4]}, {"atom": "F293", "isotope": "F-19", "isotropic": 550.8, "principal_values": [465.7, 469.6, 717.2]}, {"atom": "Ga149", "isotope": "Ga-69", "isotropic": 16.0, "principal_values": [7.3, 7.6, 33.0]}, {"atom": "N151", "isotope": "N-14", "isotropic": 23.7, "principal_values": [21.1, 21.1, 28.9]}], "localised_orbitals": [{"eV": 1.08, "spin": "up", "filling": 1.0, "share_on_the_near_atoms": 0.62, "largest_shares": {"Si211": 0.39, "N276": 0.16, "F293": 0.09}}], "included_correction_for_periodic_images_eV": 0.12}, {"charge": "0", "net_spin_moment_mu_B": 0, "atoms": [{"atom": "F293", "bonds_angstrom": {"Si211": 1.614}, "iao_charge": -0.51}], "new_bonds_angstrom": {"Ga149–Si198": 2.52, "Si211–F293": 1.61}, "largest_move_of_a_host_atom_angstrom": {"within 5 Å": 0.41, "beyond": 0.11}, "localised_orbitals": [{"eV": 0.99, "spin": "both", "filling": 1.0, "share_on_the_near_atoms": 0.56, "largest_shares": {"Si198": 0.23, "Ga149": 0.17, "N243": 0.15, "N133": 0.09}}], "included_correction_for_periodic_images_eV": 0.0}], "higher_forms_with_the_passivant": {"charge +2": {"HSE06": [{"eV_higher": 0.19, "net_spin_moment_mu_B": 0, "new_bonds_angstrom": {"Si211–F293": 1.72}}], "r²SCAN": [{"eV_higher": 0.16, "net_spin_moment_mu_B": 0, "new_bonds_angstrom": {"Si211–F293": 1.72}}]}, "charge +1": {"HSE06": [{"eV_higher": 0.07, "net_spin_moment_mu_B": 1, "new_bonds_angstrom": {"Si211–F293": 1.64}}], "r²SCAN": [{"eV_higher": 0.05, "net_spin_moment_mu_B": 1, "new_bonds_angstrom": {"Si211–F293": 1.64}}, {"eV_higher": 0.14, "net_spin_moment_mu_B": 1, "new_bonds_angstrom": {"Ga149–F293": 2.11, "H156–N242": 1.03, "Si198–F293": 1.67}, "broken_bonds_angstrom": {"N155–H156": 2.05}}]}}, "run_times": ["r²SCAN relaxation in our DFT code, 63 runs (291 to 293 atoms): 60 to 1,563 s each on 16 vCPUs (AMD EPYC, Intel Xeon, Intel Xeon 6975P-C).", "search of the defect's forms with the learned potential PET-MAD, 7 runs (291 to 293 atoms): 314 to 980 s each on 16 vCPUs (AMD EPYC, Intel Xeon).", "r²SCAN single point with a search for lower states in our DFT code, 10 runs (291 to 292 atoms): 124 to 845 s each on 16 vCPUs (AMD EPYC, Intel Xeon, Intel Xeon 6975P-C).", "r²SCAN rough single points on the proposed forms in our DFT code, 18 runs (291 to 293 atoms): 42 to 349 s each on 16 vCPUs (AMD EPYC, Intel Xeon).", "relaxations with a learned potential, and not DFT, 25 runs (291 to 293 atoms): 6 to 26 s each on one shared H100.", "HSE06 relaxation in our DFT code, 7 runs (291 to 293 atoms): 331 to 752 s each on 16 vCPUs (AMD EPYC, Intel Xeon).", "HSE06 single point with a search for lower states in our DFT code, 4 runs (292 to 293 atoms): 599 to 805 s each on 32 vCPUs (AMD EPYC).", "HSE06 relaxation in our DFT code, 4 runs (291 atoms): 24 to 31 s each on one H200.", "HSE06 single point with a search for lower states in our DFT code, 5 runs (291 atoms): 36 to 48 s each on one H200.", "HISS single point with a search for lower states in our DFT code, 5 runs (291 atoms): 49 to 68 s each on one H200.", "HISS single point with a search for lower states in our DFT code (292 atoms): 620 s on 32 vCPUs (AMD EPYC).", "TASK single point with a search for lower states in our DFT code, 6 runs (291 to 292 atoms): 135 to 357 s each on 16 vCPUs (AMD EPYC, Intel Xeon).", "r²SCAN relaxation in our DFT code, 16 runs (292 to 293 atoms): 12 to 23 s each on one H100.", "HSE06 relaxation in our DFT code, 5 runs (292 atoms): 17 to 30 s each on one H100.", "HSE06 single point with a search for lower states in our DFT code, 3 runs (292 atoms): 39 to 57 s each on one H100.", "HISS single point with a search for lower states in our DFT code, 3 runs (292 atoms): 53 to 66 s each on one H100.", "TASK single point with a search for lower states in our DFT code, 3 runs (292 atoms): 13 to 19 s each on one H100.", "r²SCAN single point with a search for lower states in our DFT code, 4 runs (293 atoms): 13 to 15 s each on one H100.", "HSE06 relaxation in our DFT code (293 atoms): 1,140 s on 32 vCPUs (Intel Xeon)."]}